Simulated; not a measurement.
{"formula": "LaPtSb", "space_group": "P6_3/mmc", "property": "relaxed structure and formation energy", "method": {"name": "r²SCAN+rVV10", "program": "our DFT code"}, "notes": ["A learned potential took the relaxation's first steps, and DFT finished it. No distortion of lower symmetry was looked for, except any that an order of spins or orbitals brings, so the crystal may be unstable against one.", "The values with spin–orbit coupling rest on a further run, with no atom moved. All the others leave it out. In our tests on six compounds, our DFT code and VASP differed by 0.01 eV per atom on average in the coupling's effect on the formation energy.", "The hull is built from a list of measured and predicted phases of these elements, in the same method. Most of those were relaxed by a learned potential and then loosely by DFT, which in a few left the potential's cell as it was.", "In our tests the cohesive energies of 22 transition metals missed by 0.4 eV per atom on average, and a compound carries its elements' errors in proportion.", "The states at the Fermi level are averaged over about 0.1 eV.", "A label such as La1 counts that element's sites, in the structure's order.", "The formation energy is relative to double hcp La, fcc Pt and rhombohedral Sb."], "structure": {"cell": {"a": 4.573, "c": 16.656}, "sites": [["La", "2a", 0, 0, 0], ["La", "2b", 0, 0, 0.25], ["Pt", "4f", "1/3", "2/3", 0.1324], ["Sb", "4f", "1/3", "2/3", 0.6202]], "relaxed_in": "r²SCAN+rVV10", "before_relaxation": {"source": "a calculated one from the Alexandria database", "space_group": "P6_3/mmc", "cell": {"a": 4.613, "c": 16.642}, "sites": [["La", "2a", 0, 0, 0], ["La", "2b", 0, 0, 0.25], ["Pt", "4f", "1/3", "2/3", 0.133], ["Sb", "4f", "1/3", "2/3", 0.6196]]}}, "values": {"formation_energy_eV_per_atom": -1.323, "energy_above_hull_meV_per_atom": 0, "cohesive_energy_eV_per_atom": 5.71, "band_gap_eV": 0.0, "states_at_fermi_level_per_eV_per_atom": 0.24, "unenhanced_sommerfeld_coefficient_mJ_per_K2_per_mol_of_atoms": 0.57, "density_g_per_cm3": 10.04, "volume_Å3_per_atom": 25.13, "magnetic_order": "none", "formation_energy_with_spin_orbit_eV_per_atom": -1.3, "band_gap_with_spin_orbit_eV": 0.0, "states_at_fermi_level_with_spin_orbit_per_eV_per_atom": 0.23, "dimensions_of_bonding": 3, "is_polar": false, "nearest_neighbours_Å": {"Pt–Sb": 2.65, "La–Pt": 3.29, "La–Sb": 3.31}, "neighbours": {"La1": "6 Sb at 3.31 Å and 6 Pt at 3.44 Å", "La2": "6 Pt at 3.29 Å and 6 Sb at 3.41 Å", "Pt": "3 Sb at 2.65 Å and 6 La (3 at 3.29 and 3 at 3.44 Å)", "Sb": "3 Pt at 2.65 Å and 6 La (3 at 3.31 and 3 at 3.41 Å)"}, "shortest_distances_of_other_pairs_Å": {"Pt–Pt": 3.92}, "lowest_mixture_of_other_formulas": [{"formula": "La3Pt3Sb4", "space_group": "I-43d", "share_of_atoms": 0.631, "formation_energy_eV_per_atom": -1.191, "structure_is_by_analogy": true}, {"formula": "La7Pt16", "space_group": "I-42m", "share_of_atoms": 0.207, "formation_energy_eV_per_atom": -1.123, "structure_is_by_analogy": true}, {"formula": "LaSb", "space_group": "Fm-3m", "share_of_atoms": 0.162, "formation_energy_eV_per_atom": -1.52, "structure_is_from": "the Materials Project"}], "energy_above_that_mixture_meV_per_atom": -92}, "notes_on_the_results": {"notes": ["Another structure of this formula, one built by analogy with a form of PrPtSb, in space group P6_3mc, lies 2 meV per atom below the crystal, which counts as a tie, and has nearly the same volume.", "No lower state came from starting with parallel spins.", "It has no gap, as the valence and conduction bands overlap, by at least 0.53 eV.", "With spin–orbit coupling it has no gap, as the valence and conduction bands overlap by at least 0.37 eV. Without it there is none, as they overlap by at least 0.53 eV. The two overlaps come from different k-points, so a change in them needn't all be the coupling's."], "on_the_method": {"known_error": "On compounds with a large volume per atom in our tests, it missed measured formation enthalpies by 0.06 eV per atom and volumes by 1.7% on average. Its competing phases and elements may have used any of our builds. Put on one zero, their energies agreed within 0.13 meV per atom in nine of ten, but about one magnetic run in fifty ended in another state."}}, "run_times": {"relaxation_and_ground_state": ["The learned potential PET-MAD, first guess at the structure, which DFT may not use (12 atoms): 11 s on 4 vCPUs (Intel Xeon).", "Our DFT code, r²SCAN+rVV10 single point, 3 runs (12 atoms): from 12 s (192 k-points, light settings) to 32 s (50 k-points, spin-polarised) on 4 vCPUs, summing to 66 s.", "Our DFT code, r²SCAN+rVV10 single point, 2 runs (12 atoms, 192 k-points, spin-polarised, light settings): 5 to 13 s each on 16 vCPUs.", "Our DFT code, r²SCAN+rVV10 relaxation, 2 runs (12 atoms): 14 s (192 k-points, 5 steps) and 16 s (363 k-points, 4 steps) on 16 vCPUs (AMD EPYC).", "Our DFT code, r²SCAN+rVV10 single point with band energies, 2 runs (12 atoms, 243 k-points): 12 s (bands at 78 k-points) and 17 s (bands at 226 k-points) on 16 vCPUs.", "Our DFT code, r²SCAN+rVV10 single point with band energies (12 atoms, 243 k-points, bands at 8 k-points): 34 s on 4 vCPUs (Intel Xeon).", "Our DFT code, r²SCAN+rVV10 single point with density of states (12 atoms, 98 k-points, 784-point k-mesh for the density of states): 8 s on 16 vCPUs (AMD EPYC).", "Our DFT code, r²SCAN+rVV10+SOC single point with density of states (12 atoms, 98 k-points, 784-point k-mesh for the density of states): 46 s on 16 vCPUs (Intel Xeon).", "Our DFT code, r²SCAN+rVV10+SOC single point with band energies (12 atoms, 98 k-points, bands at 9 k-points): 20 s on 16 vCPUs (Intel Xeon).", "Together these used 48 vCPU-minutes."]}}